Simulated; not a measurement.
{"material": "amorphous SiO₂/largely crystalline HfO₂ with an oxide layer of Tm, at 10.9×10¹⁴ cations/cm²", "family": "thinner and thicker dipole layers between amorphous silica and largely crystalline hafnia", "design": {"dopant": "Tm", "codopant": null, "share": 50, "cations": 12}, "added_cations_1e14_per_cm2": {"Tm": 10.88}, "method": "Learned potentials made this structure. NEP89 quenched the two films, and PET-MAD relaxed them, and then, with every mass set to 25 u, melted the middle of the stack at 5000 K, held it at 3200 K for 4.5 ps, cooled it to 1400 K in 9 ps and then to 100 K, and relaxed it. r²SCAN in our DFT code at 500 eV (PAW, Γ point, dipole correction) then relaxed it for up to 12 steps, towards 0.12 eV/Å. Atoms tagged 0 stayed where the potentials put them, and those tagged 2 moved as one body. The undoped stacks' and crystalline oxides' values were calculated beforehand in our DFT code, with the same PAW files. A threshold shift is the vacuum step of a blank, which is the same stack with a layer of HfO₂, less this stack's. The learned potential is poor for open 4f shells, so it melted Lu in place of Tm, and only the DFT relaxation tells the two apart. There Tm is trivalent, with its 4f electrons held in the core, so their levels are left out of the gap. The blank's layer has as many cations as this one. What HSE06 adds to the blank is taken from a blank with eight. No cell was tested for whether bonds still join the silica to the hafnia.", "check_against_measurements": "At this dose the method failed its check. With La, Al and Y, mean shifts from the blank were 0.37 V off, where predicting no shift gives 0.29, though the three came out in the measured order. From the stack with no layer, which wasn't the check's zero, they were 0.20 V off. The measured values were interpolated or scaled from other doses, and the other elements and quantities are unchecked at this one. No measured shift was compared for Tm.", "limits": "There is no silicon channel, gate metal or fixed charge, and the layer was put at the interface by hand. The potentials have no explicit long-range electrostatics. PET-MAD's energies favour large dipoles more than r²SCAN's do, so it probably exaggerates differences between layers. The slab's free faces can set its gap. The melt's height is fixed by an assumed volume for each oxide, which the added thickness mostly repeats.", "note": "This is one small glass. Its step scatters from glass to glass by 0.6 to 1.2 V, depending on the layer, so only the mean of many is a prediction. A state's shares are as our DFT code divides it among the atoms, and another division would give other shares.", "caution": "Some of these results are doubtful; see the notes after them.", "zero_of_the_shifts": "The blank only adds HfO₂ to HfO₂, which should shift nothing, yet its vacuum step lies 0.41 ± 0.05 V from that of the stack with no layer, for an unknown cause. So the zero of these shifts is unsure by about that much, and those from the blank were mostly more negative than the measured ones. This layer's mean shift is negative from the blank and positive from the stack with no layer, so the calculation doesn't show which way it moves a threshold.", "threshold_shift_of_all_cells_V": {"mean": -0.392, "standard_error": 0.08, "cells": 128, "mean_from_the_stack_with_no_layer": 0.018}, "r2SCAN": {"vacuum_step_hafnia_less_silica_eV": -1.805, "slab_gap_eV": 3.72, "highest_filled_state_shares": {"O": 0.96, "Si": 0.03, "Hf": 0.0, "Tm": 0.02}, "lowest_empty_state_shares": {"O": 0.4, "Si": 0.0, "Hf": 0.6, "Tm": 0.0}, "threshold_shift_V": -0.282, "largest_force_left_eV_per_angstrom": 0.364, "dopants": {"Tm": {"effective_coordination_number": 5.33, "oxygen_bond_angstrom": 2.22, "share_of_its_oxygens_on_Si": 0.49, "share_of_its_oxygens_on_Hf": 0.53}}, "Si_O_Si_bridges": 38, "oxygens_on_one_Si": 20, "O_O_bonds": 0}, "structure_from_the_learned_potentials": {"cell_angstrom": [10.5, 10.5, 30.0], "elements": "O O Si O Si O O O O O Si Si O O O O O O O Si O O Si O O O O O Si O O O O Si O Si O Si O O Si O O O Si O O O Si O Si Si Si Si Si O O O O O O O O O Si Si Si Si O Si O Si O O O Hf O O O O O O O Hf Hf O O O O O Hf Hf O O O O O O Hf Hf O O Hf O Hf O O Hf Hf O Hf Hf O O Hf O Hf O O Hf O O O O O O Hf O Hf O O Hf O O O Hf O Hf Hf O O Hf Hf O O O O Tm Tm Tm Tm O Tm O O Tm O O O Tm O Tm O O Tm O Tm O O O Tm Tm O O", "tags": "111011001000011111000100110010101011101010011011010000000011000001111111212212121112222111212211112111111221122112221222212122221122111211222112111111111111111111111111111111", "positions_angstrom": [[9.266, 5.421, 11.106], [10.404, 4.057, 9.34], [1.395, 0.668, 9.179], [2.556, 7.418, 8.517], [6.391, 5.705, 15.204], [2.03, 2.656, 19.072], [2.048, 0.667, 7.69], [3.734, 3.728, 5.756], [1.439, 9.604, 9.642], [0.396, 8.59, 7.472], [4.088, 7.032, 8.166], [5.14, 9.681, 6.637], [4.251, 5.845, 7.079], [2.862, 7.779, 14.889], [2.43, 4.111, 11.915], [4.97, 6.296, 15.904], [0.31, 7.307, 9.863], [6.049, 1.654, 14.731], [7.866, 5.01, 7.367], [4.957, 4.532, 6.441], [5.914, 10.472, 7.839], [8.135, 0.081, 9.233], [1.022, 4.642, 8.33], [4.654, 8.32, 7.377], [6.852, 10.003, 12.311], [6.312, 8.927, 9.992], [7.579, 8.41, 7.668], [7.849, 2.363, 8.107], [6.064, 1.528, 16.335], [9.134, 9.117, 5.595], [0.78, 3.579, 15.241], [1.551, 3.405, 7.418], [6.93, 4.466, 9.659], [1.189, 8.236, 8.82], [3.829, 1.929, 12.754], [10.056, 6.877, 11.293], [6.039, 5.664, 11.768], [7.139, 3.821, 8.187], [0.711, 6.701, 12.481], [9.204, 5.132, 5.224], [2.937, 5.034, 10.712], [6.347, 9.361, 5.562], [3.873, 10.435, 5.964], [2.263, 5.017, 9.263], [5.618, 9.628, 11.313], [7.524, 7.031, 5.481], [3.164, 6.516, 11.23], [10.391, 1.258, 9.008], [2.306, 0.413, 6.106], [2.262, 1.36, 10.401], [7.704, 5.474, 5.819], [7.001, 9.549, 8.662], [0.225, 5.644, 5.612], [2.143, 3.384, 5.876], [7.676, 8.526, 6.042], [5.615, 3.677, 7.658], [6.231, 4.824, 5.412], [2.024, 1.841, 5.373], [5.114, 6.527, 9.332], [7.28, 0.465, 16.699], [0.423, 7.21, 5.156], [0.58, 5.734, 7.206], [1.295, 9.807, 5.44], [1.266, 4.502, 5.047], [0.193, 8.676, 5.88], [5.677, 5.298, 10.25], [9.699, 3.848, 10.832], [8.793, 1.565, 9.221], [8.903, 7.879, 11.735], [3.281, 0.865, 11.603], [10.4, 3.42, 12.196], [3.412, 6.319, 15.372], [9.077, 6.893, 23.118], [6.061, 10.092, 18.847], [7.327, 9.646, 24.892], [5.58, 8.357, 24.512], [0.496, 0.243, 21.061], [2.081, 4.373, 22.928], [2.363, 0.017, 19.028], [3.831, 1.963, 24.951], [3.656, 0.241, 21.371], [2.225, 0.133, 15.508], [9.052, 0.215, 19.14], [9.083, 3.115, 24.516], [0.329, 0.529, 23.418], [5.585, 4.365, 22.931], [0.333, 1.963, 24.945], [0.086, 8.256, 20.811], [7.412, 0.46, 21.304], [6.156, 2.625, 17.478], [9.078, 8.358, 24.51], [5.233, 3.768, 20.785], [3.824, 9.648, 24.886], [7.328, 7.206, 24.939], [4.353, 8.458, 20.594], [7.079, 6.881, 14.347], [9.339, 10.499, 15.134], [5.966, 4.425, 14.36], [7.329, 5.774, 23.412], [5.661, 9.22, 17.006], [10.452, 2.928, 20.51], [3.499, 3.09, 21.289], [5.509, 10.234, 20.758], [0.325, 5.491, 21.26], [2.242, 9.37, 20.705], [3.826, 7.208, 24.938], [3.829, 4.403, 24.884], [5.842, 7.08, 20.856], [1.534, 3.877, 17.107], [0.324, 9.649, 24.883], [3.827, 5.776, 23.412], [7.815, 6.49, 17.979], [7.386, 3.256, 20.29], [7.333, 1.961, 24.953], [3.83, 0.529, 23.424], [0.331, 4.404, 24.879], [0.335, 6.761, 19.515], [5.583, 9.616, 22.933], [2.08, 6.896, 23.114], [5.583, 3.112, 24.518], [2.082, 1.644, 23.13], [9.686, 7.653, 18.055], [5.579, 6.89, 23.122], [1.7, 5.188, 19.059], [2.076, 9.619, 22.928], [9.081, 4.368, 22.929], [2.082, 3.115, 24.514], [5.582, 1.64, 23.137], [0.574, 1.204, 19.091], [4.064, 8.249, 17.529], [9.08, 1.644, 23.132], [7.33, 0.527, 23.425], [6.028, 6.57, 18.941], [7.37, 8.201, 17.02], [4.239, 5.745, 21.145], [2.078, 8.36, 24.507], [0.039, 2.43, 17.502], [1.782, 3.905, 20.715], [0.328, 5.778, 23.406], [7.334, 4.402, 24.887], [9.073, 9.619, 22.932], [8.948, 4.3, 20.829], [9.007, 9.568, 20.857], [0.329, 7.208, 24.934], [0.44, 10.394, 17.417], [4.902, 8.424, 12.134], [2.045, 7.834, 19.167], [2.767, 7.935, 12.666], [2.222, 9.224, 17.136], [3.987, 0.413, 14.45], [1.044, 4.672, 13.379], [4.481, 4.214, 18.99], [3.72, 6.264, 18.573], [2.539, 5.8, 16.682], [9.141, 5.435, 19.178], [6.983, 7.434, 12.408], [4.639, 0.323, 10.847], [7.391, 5.382, 16.477], [2.761, 10.144, 12.577], [4.551, 4.056, 12.904], [5.371, 1.733, 20.047], [7.273, 1.553, 19.039], [3.194, 5.335, 14.088], [5.614, 9.494, 14.983], [0.465, 1.299, 15.637], [7.258, 5.639, 21.354], [9.013, 9.617, 17.135], [3.024, 2.862, 16.603], [4.421, 4.27, 10.509], [8.703, 2.55, 10.519], [4.002, 2.157, 18.353], [7.375, 10.499, 14.257], [4.673, 0.668, 16.717], [7.343, 8.439, 20.741]]}, "structure_after_r2SCAN": {"cell_angstrom": [10.5, 10.5, 30.0], "elements": "O O Si O Si O O O O O Si Si O O O O O O O Si O O Si O O O O O Si O O O O Si O Si O Si O O Si O O O Si O O O Si O Si Si Si Si Si O O O O O O O O O Si Si Si Si O Si O Si O O O Hf O O O O O O O Hf Hf O O O O O Hf Hf O O O O O O Hf Hf O O Hf O Hf O O Hf Hf O Hf Hf O O Hf O Hf O O Hf O O O O O O Hf O Hf O O Hf O O O Hf O Hf Hf O O Hf Hf O O O O Tm Tm Tm Tm O Tm O O Tm O O O Tm O Tm O O Tm O Tm O O O Tm Tm O O", "tags": "111011001000011111000100110010101011101010011011010000000011000001111111212212121112222111212211112111111221122112221222212122221122111211222112111111111111111111111111111111", "positions_angstrom": [[9.629, 5.385, 11.348], [10.404, 4.062, 9.364], [1.295, 0.681, 9.1], [2.556, 7.418, 8.517], [5.979, 6.508, 15.224], [1.478, 3.879, 18.859], [2.048, 0.667, 7.69], [3.734, 3.728, 5.756], [1.388, 9.625, 9.64], [0.396, 8.59, 7.472], [4.088, 7.032, 8.166], [5.14, 9.681, 6.637], [4.251, 5.845, 7.079], [2.752, 8.746, 14.554], [2.388, 4.431, 12.02], [4.569, 7.19, 15.852], [0.242, 7.266, 9.721], [5.433, 2.568, 14.378], [7.866, 5.01, 7.367], [4.957, 4.532, 6.441], [5.914, 10.472, 7.839], [8.109, 0.077, 9.268], [1.022, 4.642, 8.33], [4.654, 8.32, 7.377], [6.604, 10.547, 12.117], [6.216, 9.035, 9.997], [7.579, 8.41, 7.668], [7.849, 2.363, 8.107], [5.385, 2.46, 15.994], [9.134, 9.117, 5.595], [0.199, 4.657, 15.082], [1.551, 3.405, 7.418], [6.933, 4.45, 9.681], [1.189, 8.236, 8.82], [3.611, 2.084, 12.537], [9.946, 7.024, 11.13], [6.038, 5.742, 11.779], [7.139, 3.821, 8.187], [0.534, 7.252, 12.332], [9.204, 5.132, 5.224], [2.937, 5.165, 10.703], [6.347, 9.361, 5.562], [3.873, 10.435, 5.964], [2.263, 4.996, 9.267], [5.447, 9.946, 11.162], [7.524, 7.031, 5.481], [3.131, 6.693, 11.032], [10.306, 1.23, 8.835], [2.306, 0.413, 6.106], [2.039, 1.587, 10.224], [7.704, 5.474, 5.819], [7.001, 9.549, 8.662], [0.225, 5.644, 5.612], [2.143, 3.384, 5.876], [7.676, 8.526, 6.042], [5.615, 3.677, 7.658], [6.231, 4.824, 5.412], [2.024, 1.841, 5.373], [5.161, 6.522, 9.305], [6.698, 1.535, 16.424], [0.423, 7.21, 5.156], [0.58, 5.734, 7.206], [1.295, 9.807, 5.44], [1.266, 4.502, 5.047], [0.193, 8.676, 5.88], [5.687, 5.308, 10.269], [9.836, 3.754, 10.895], [8.765, 1.553, 9.208], [8.594, 7.811, 11.29], [3.09, 1.086, 11.366], [10.487, 3.31, 12.294], [3.069, 7.258, 15.163], [8.572, 8.094, 22.901], [5.57, 11.247, 18.631], [6.822, 10.847, 24.675], [5.075, 9.558, 24.295], [-0.02, 1.427, 20.842], [1.576, 5.574, 22.711], [1.932, 1.288, 18.847], [3.326, 3.164, 24.734], [3.181, 1.454, 21.168], [1.609, 0.97, 15.229], [8.504, 1.421, 18.916], [8.578, 4.316, 24.299], [-0.176, 1.73, 23.201], [5.08, 5.566, 22.714], [-0.172, 3.164, 24.728], [-0.506, 9.424, 20.649], [6.915, 1.676, 21.108], [5.402, 3.596, 17.117], [8.573, 9.559, 24.294], [4.708, 4.919, 20.523], [3.319, 10.849, 24.669], [6.823, 8.407, 24.722], [3.845, 9.669, 20.408], [6.739, 7.521, 14.24], [8.852, 11.555, 14.955], [5.52, 5.156, 14.536], [6.824, 6.975, 23.195], [5.212, 10.224, 16.868], [9.937, 4.119, 20.334], [2.98, 4.269, 21.066], [5.049, 11.43, 20.544], [-0.164, 6.676, 21.071], [1.782, 10.612, 20.53], [3.321, 8.409, 24.721], [3.324, 5.604, 24.667], [5.317, 8.272, 20.641], [0.96, 4.982, 16.919], [-0.18, 10.85, 24.666], [3.322, 6.978, 23.195], [7.359, 7.621, 17.845], [6.883, 4.462, 19.971], [6.828, 3.162, 24.736], [3.324, 1.73, 23.207], [-0.174, 5.605, 24.662], [-0.144, 7.978, 19.346], [5.078, 10.817, 22.716], [1.575, 8.097, 22.897], [5.078, 4.313, 24.302], [1.577, 2.845, 22.913], [9.241, 8.834, 17.878], [5.074, 8.091, 22.905], [1.21, 6.407, 18.855], [1.571, 10.82, 22.711], [8.576, 5.57, 22.712], [1.577, 4.316, 24.297], [5.077, 2.842, 22.92], [0.011, 2.441, 18.897], [3.557, 9.294, 17.276], [8.575, 2.845, 22.915], [6.826, 1.728, 23.208], [5.533, 7.772, 18.734], [6.96, 9.275, 16.823], [3.737, 6.92, 20.893], [1.573, 9.561, 24.29], [-0.582, 3.622, 17.337], [1.271, 5.118, 20.502], [-0.177, 6.98, 23.189], [6.828, 5.603, 24.67], [8.568, 10.82, 22.715], [8.424, 5.472, 20.616], [8.484, 10.778, 20.641], [-0.176, 8.409, 24.717], [-0.044, 11.624, 17.261], [4.744, 8.771, 12.033], [1.556, 9.09, 19.025], [2.594, 8.17, 12.389], [1.761, 10.46, 17.129], [3.344, 0.522, 14.173], [0.731, 5.195, 13.114], [3.959, 5.308, 18.739], [3.24, 7.351, 18.313], [2.084, 6.834, 16.428], [8.703, 6.625, 19.017], [6.717, 7.697, 12.208], [4.401, 0.511, 10.548], [6.974, 6.306, 16.525], [2.466, 10.366, 12.254], [4.422, 4.246, 13.041], [4.878, 2.901, 19.798], [6.72, 2.763, 18.665], [2.86, 6.26, 13.887], [5.304, 10.333, 14.849], [0.021, 2.366, 15.372], [6.766, 6.843, 21.134], [8.532, 10.77, 16.945], [2.302, 3.764, 16.397], [4.393, 4.342, 10.584], [8.776, 2.523, 10.534], [3.407, 3.165, 18.133], [6.911, 11.41, 14.0], [4.058, 1.529, 16.432], [6.795, 9.663, 20.554]]}, "notes_on_the_results": {"known_limit": "Where our DFT code holds a lanthanide's 4f shell in the core, it uses pslibrary's PAW files with an added f projector. That projector was set by agreement with VASP, so a repeat in VASP isn't wholly independent. "}, "run_times": ["melt and quench of 2 cells with the learned potential PET-MAD, 64 runs (174 atoms): 3,238 to 5,021 s each on 4 vCPUs (AMD EPYC).", "r²SCAN relaxation in our DFT code, 128 runs (174 atoms): 156 to 1,093 s each on 16 vCPUs (AMD EPYC, Intel Xeon).", "HSE06 single point in our DFT code, 4 runs (174 atoms): 609 to 1,750 s each on 16 vCPUs (AMD EPYC, Intel Xeon)."]}